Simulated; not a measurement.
{"formula": "C13H4BF10NO2S", "space_group": "P-1", "property": "Bader charges", "method": {"name": "r²SCAN+rVV10, with Bader's analysis of the density", "program": "our DFT code", "known_error": "In our tests on over 100 crystals, our DFT code's and VASP's mean charges of an element differed by 0.01 e in the median, and by about 0.3 e at most, in perchlorates, where our DFT code's match a calculation with all the electrons."}, "notes": ["Sites are numbered by element in the order of the structure's list, and are given only where an element's atoms differ by 0.05 e or more.", "A Bader charge is not an oxidation state: in a salt it's usually smaller, and in an alloy it also counts how the atoms share the space.", "Our own script averages the atoms' charges, and gives any maximum of the density on a bond between two like atoms of a non-metal or metalloid to those atoms.", "The remaining notes are on the crystal's structure and ground state.", "In a crystal of molecules, the gap in r²SCAN+rVV10 was typically 35 to 45% narrower than by G₀W₀ in our tests."], "structure": {"cell": {"a": 5.759, "b": 9.452, "c": 13.623, "alpha": 72.49, "beta": 82.92, "gamma": 87}, "sites": [["C", "2i", -0.0061, 0.3567, 0.4356], ["C", "2i", 0.0248, 0.5329, 0.7752], ["C", "2i", 0.1552, 0.5143, 0.2667], ["C", "2i", 0.1588, 0.4555, 0.3732], ["C", "2i", 0.1569, 0.0045, 0.258], ["C", "2i", 0.1723, 0.8879, 0.2156], ["C", "2i", 0.1836, 0.686, 0.6091], ["C", "2i", 0.1935, 0.6306, 0.7149], ["C", "2i", 0.3027, 0.8374, 0.9389], ["C", "2i", 0.3234, 0.0154, 0.3205], ["C", "2i", 0.349, 0.7807, 0.2322], ["C", "2i", 0.516, 0.7973, 0.293], ["C", "2i", 0.507, 0.9128, 0.3368], ["H", "2i", 0.2077, 0.8957, 0.9895], ["H", "2i", 0.1937, 0.7553, 0.9261], ["H", "2i", 0.3688, 0.9166, 0.8657], ["H", "2i", 0.3937, 0.5235, 0.0863], ["B", "2i", 0.3245, 0.6386, 0.1967], ["O", "2i", 0.3208, 0.1541, 0.9726], ["O", "2i", 0.3354, 0.3387, 0.068], ["N", "2i", 0.424, 0.6201, 0.1018], ["S", "2i", 0.4533, 0.2548, 1.0032], ["F", "2i", -0.0048, 0.1221, 0.8421], ["F", "2i", 0.0181, 0.8964, 0.7588], ["F", "2i", 0.0043, 0.3001, 0.537], ["F", "2i", 0.0464, 0.4797, 0.8765], ["F", "2i", 0.3043, 0.1225, 0.3655], ["F", "2i", 0.3416, 0.7817, 0.5506], ["F", "2i", 0.3303, 0.4925, 0.4186], ["F", "2i", 0.31, 0.3029, 0.6864], ["F", "2i", 0.3326, 0.0759, 0.6037], ["F", "2i", 0.363, 0.6734, 0.7578]], "relaxed_in": "r²SCAN+rVV10", "starting_structure": "a measured one from the Crystallography Open Database"}, "values": {"mean_charges_e": {"C": 0.39, "H": 0.21, "B": 2.16, "O": -1.38, "N": -1.74, "S": 3.13, "F": -0.67}, "charges_of_unlike_sites_e": {"C1": 0.66, "C2": 0.6, "C3": -0.5, "C4": 0.59, "C5": 0.63, "C6": 0.57, "C7": 0.66, "C8": 0.64, "C9": -0.18, "C10": 0.65, "C11": -0.5, "C12": 0.6, "C13": 0.65, "H1": 0.13, "H2": 0.11, "H3": 0.09, "H4": 0.5}, "mean_basin_volumes_Å3": {"C": 8.8, "H": 5.1, "B": 2.5, "O": 18.6, "N": 15.2, "S": 5.6, "F": 15.0}}, "ground_state": {"method": "r²SCAN+rVV10", "program": "our DFT code", "energy_above_hull_meV_per_atom": 449, "magnetic_order": "none"}, "notes_on_the_results": {"notes": ["The remaining notes are on the crystal's structure and ground state.", "Its volume ends 7% smaller than in the measured structure from which it began. The calculation leaves out thermal and zero-point expansion."]}, "run_times": {"this_property": ["Our DFT code, r²SCAN+rVV10 single point with Bader charges (64 atoms, 72 k-points): 1.9 min on 16 vCPUs (Intel Xeon)."]}}